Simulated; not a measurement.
{"formula": "Pt4GaSi", "space_group": "P4/mmm", "property": "relaxed structure and formation energy", "method": {"name": "r²SCAN", "program": "our DFT code", "known_error": "On alloys and other crystals with few anions or none in our tests, it missed measured formation enthalpies by 0.05 eV per atom and volumes by 1.5% on average. Its competing phases and elements may have used any of our builds. Put on one zero, their energies agreed within 0.13 meV per atom in nine of ten, but about one magnetic run in fifty ended in another state."}, "notes": ["A learned potential took the relaxation's first steps, and DFT finished it. No distortion of lower symmetry was looked for, except any that an order of spins or orbitals brings, so the crystal may be unstable against one.", "The values with spin–orbit coupling rest on a further run, with no atom moved. All the others leave it out. In our tests on six compounds, our DFT code and VASP differed by 0.01 eV per atom on average in the coupling's effect on the formation energy.", "The hull is built from a list of measured and predicted phases of these elements, in the same method. Most of those were relaxed by a learned potential and then loosely by DFT, which in a few left the potential's cell as it was.", "In our tests the cohesive energies of 22 transition metals missed by 0.4 eV per atom on average, and a compound carries its elements' errors in proportion.", "The states at the Fermi level are averaged over about 0.1 eV.", "The formation energy is relative to fcc Pt, α-Ga and diamond Si.", "Our list of phases has no other structure of this formula, so none was compared."], "values": {"formation_energy_eV_per_atom": -0.701, "energy_above_hull_meV_per_atom": 0, "cohesive_energy_eV_per_atom": 5.74, "band_gap_eV": 0.0, "states_at_fermi_level_per_eV_per_atom": 0.14, "unenhanced_sommerfeld_coefficient_mJ_per_K2_per_mol_of_atoms": 0.32, "density_g_per_cm3": 15.35, "volume_Å3_per_atom": 15.83, "magnetic_order": "none", "formation_energy_with_spin_orbit_eV_per_atom": -0.662, "band_gap_with_spin_orbit_eV": 0.0, "states_at_fermi_level_with_spin_orbit_per_eV_per_atom": 0.14, "dimensions_of_bonding": 3, "is_polar": false, "nearest_neighbours_Å": {"Pt–Si": 2.46, "Pt–Ga": 2.52}, "neighbours": {"Pt": "2 Si at 2.46 Å, 2 Ga at 2.52 Å and 6 Pt (1 at 2.80, 4 at 2.87 and 1 at 2.98 Å)", "Ga": "8 Pt at 2.52 Å [cube]", "Si": "8 Pt at 2.46 Å [cube]"}, "lowest_mixture_of_other_formulas": [{"formula": "Pt2Si", "space_group": "I4/mmm", "share_of_atoms": 0.5, "formation_energy_eV_per_atom": -0.769, "structure_is_from": "the Materials Project"}, {"formula": "Pt2Ga", "space_group": "Pnma", "share_of_atoms": 0.5, "formation_energy_eV_per_atom": -0.576, "structure_is_by_analogy": true}], "energy_above_that_mixture_meV_per_atom": -29}, "structure": {"cell": {"a": 4.055, "c": 5.778}, "sites": [["Pt", "4i", 0, 0.5, 0.258], ["Ga", "1a", 0, 0, 0], ["Si", "1d", 0.5, 0.5, 0.5]], "relaxed_in": "r²SCAN", "before_relaxation": {"source": "a guess, made by putting other elements into another crystal's structure, and relaxing or resizing it with learned potentials", "space_group": "P4/mmm", "cell": {"a": 4.053, "c": 5.803}, "sites": [["Pt", "4i", 0, 0.5, 0.2584], ["Ga", "1a", 0, 0, 0], ["Si", "1d", 0.5, 0.5, 0.5]]}}, "notes_on_the_results": {"notes": ["The relaxed crystal is itself among the listed phases, one built by analogy with a form of Pt₄GeSi.", "No lower state came from starting with parallel spins."]}, "run_times": {"relaxation_and_ground_state": ["The learned potential PET-MAD, first guess at the structure, which DFT may not use (6 atoms): 12 s on 4 vCPUs (AMD EPYC).", "Our DFT code, r²SCAN single point, 5 runs (6 atoms): from 6 s (360 k-points, light settings) to 13 s (864 k-points) on 4 vCPUs (AMD EPYC), summing to 43 s.", "Our DFT code, r²SCAN relaxation (6 atoms, 392 k-points, 5 steps): 12 s on 4 vCPUs (AMD EPYC).", "Our DFT code, r²SCAN single point with band energies (6 atoms, 490 k-points, bands at 205 k-points): 13 s on 4 vCPUs (AMD EPYC).", "Our DFT code, r²SCAN single point with density of states (6 atoms, 245 k-points, 1,960-point k-mesh for the density of states): 8 s on 4 vCPUs (AMD EPYC).", "Our DFT code, r²SCAN+SOC single point with density of states (6 atoms, 245 k-points, 1,960-point k-mesh for the density of states): 17 s on 16 vCPUs (AMD EPYC).", "Together these used 10 vCPU-minutes."]}}